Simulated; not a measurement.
{"formula": "UCuSn", "space_group": "P6_3/mmc", "property": "relaxed structure and formation energy", "method": {"name": "r²SCAN", "program": "dft", "known_error": "On compounds of Pa to Cm in our tests, with or without rVV10, it missed over 50 measured formation enthalpies by 0.07 to 0.08 eV per atom and 147 volumes by 2.2% on average."}, "notes": ["A learned potential took the relaxation's first steps, and DFT finished it. No distortion of lower symmetry was looked for, except any that an order of spins or orbitals brings, so the crystal may be unstable against one.", "The values with spin–orbit coupling rest on a further run, with no atom moved and the spins started along c. All the others leave it out. With Pa to Cm we haven't tested the coupling's effect on the formation energy, which can differ much between functionals.", "The hull is built from a list of measured and predicted phases of these elements, in the same method. Most of those were relaxed by a learned potential and then loosely by DFT, which in a few left the potential's cell as it was.", "In our tests the cohesive energies of 22 transition metals missed by 0.4 eV per atom on average, and a compound carries its elements' errors in proportion.", "In our tests the cohesive energies of Th to Cm missed by up to 1 eV per atom.", "The states at the Fermi level are averaged over about 0.1 eV.", "The formation energy is relative to α-U, fcc Cu and grey Sn.", "r²SCAN puts grey tin, the reference for Sn, about 0.1 eV per atom too far below white tin, the metal (against the real difference in Mehl et al., arXiv:2010.07168). So a metal's formation energy can be about 0.1 eV too high for each Sn atom, as our fit to measured intermetallics also finds, with a wide scatter. That changes its energy above the hull only where elemental Sn is a competing phase.", "A partly filled 5f shell has several states in r²SCAN, and a calculation can end in one that is up to 0.1 eV per atom above the lowest, with another gap and another ranking of the magnetic orders. In our tests, r²SCAN's volumes for metals with moments on uranium ran from 4% too small to 7% too large.", "The moments on uranium are the spins alone, without the orbital moment, which opposes the spin and is usually as large or larger. The real moments on uranium, and their order, may be quite different, and in many such metals they vanish.", "Uranium has no stable isotope, so this crystal is radioactive.", "DFT can miss strong correlation in the 5f bands of uranium, so the real states at the Fermi level may be quite different.", "r²SCAN can give a metal moments that are too large, or that the real one lacks, and can choose the wrong order."], "caution": "Some of these results are doubtful; see the notes after them.", "values": {"formation_energy_eV_per_atom": -0.204, "energy_above_hull_meV_per_atom": 5, "cohesive_energy_eV_per_atom": 4.41, "band_gap_eV": 0.0, "states_at_fermi_level_per_eV_per_atom": 0.35, "unenhanced_sommerfeld_coefficient_mJ_per_K2_per_mol_of_atoms": 0.82, "density_g_per_cm3": 10.24, "volume_Å3_per_atom": 22.73, "magnetic_order": "antiferromagnetic", "kind_of_order_is_decided_in_this_method": true, "net_moment_μB_per_formula_unit": 0.0, "formation_energy_with_spin_orbit_eV_per_atom": -0.191, "band_gap_with_spin_orbit_eV": 0.0, "states_at_fermi_level_with_spin_orbit_per_eV_per_atom": 0.44, "dimensions_of_bonding": 3, "is_polar": false, "nearest_neighbours_Å": {"Cu–Sn": 2.63, "U–Cu": 3.24}, "neighbours": {"U": "6 Cu at 3.24 Å, 6 Sn at 3.24 Å and 2 U at 3.79 Å", "Cu": "3 Sn at 2.63 Å and 6 U at 3.24 Å", "Sn": "3 Cu at 2.63 Å and 6 U at 3.24 Å"}, "lowest_mixture_of_other_formulas": [{"formula": "U3Cu3Sn4", "space_group": "I-43d", "share_of_atoms": 0.784, "formation_energy_eV_per_atom": -0.25, "structure_is_from": "the Materials Project"}, {"formula": "UCu5Sn", "space_group": "P6_3/mmc", "share_of_atoms": 0.137, "formation_energy_eV_per_atom": -0.096, "structure_is_from": "the Materials Project"}, {"formula": "U", "share_of_atoms": 0.078}], "energy_above_that_mixture_meV_per_atom": 5}, "measured": ["Measured: Sommerfeld coefficient 17.7 mJ/(K²·mol of atoms) (CaIn2 type, low-temperature C/T, lowest T or extrapolated to 0 K).", "Measured: band gap 0 eV (CaIn2 type, a metal, no gap)."], "structure": {"cell": {"a": 4.559, "c": 7.577}, "sites": [["U", "2a", 0, 0, 0], ["Cu", "2c", "1/3", "2/3", 0.25], ["Sn", "2d", "1/3", "2/3", 0.75]], "relaxed_in": "r²SCAN", "before_relaxation": {"source": "a calculated one from the Materials Project", "left_out_as_compressed": true, "compared_with": "the relaxed cell, which is over 3% larger"}}, "notes_on_the_results": {"notes": ["The crystal's relaxation moved far from the starting structure.", "Another structure of this formula, one from the Materials Project in space group P6_3/mmc too, with much the same sites but 11% smaller in volume, lies 68 meV per atom above the crystal.", "In its magnetic order, a distortion strains the crystal by up to 0.9% and shifts atoms by up to 0.05 Å, which is averaged out in the structure that is given."]}, "run_times": {"relaxation_and_ground_state": ["r²SCAN single point, 13 runs: from 15 s (6 atoms, 294 k-points, light settings) to 2.0 min (12 atoms, 45 k-points, spin-polarised) on 4 vCPUs (AMD EPYC), summing to 12 min.", "r²SCAN single point, 8 runs (12 atoms, spin-polarised): from 28 s (192 k-points, light settings) to 3.1 min (350 k-points) on 16 vCPUs (AMD EPYC), summing to 9.0 min.", "r²SCAN relaxation, 8 runs (spin-polarised): from 32 s (6 atoms, 375 k-points, 3 steps) to 4.7 min (12 atoms, 144 k-points, 5 steps) on 16 vCPUs (AMD EPYC), summing to 20 min.", "r²SCAN single point with band energies (12 atoms, 320 k-points, bands at 141 k-points, spin-polarised): 85 s on 16 vCPUs (AMD EPYC).", "r²SCAN single point with density of states (12 atoms, 72 k-points, 576-point k-mesh for the density of states, spin-polarised): 31 s on 16 vCPUs (AMD EPYC).", "r²SCAN+SOC single point with density of states (12 atoms, 72 k-points, 576-point k-mesh for the density of states): 9.1 min on 16 vCPUs (AMD EPYC).", "Together these used 11 vCPU-hours."]}}